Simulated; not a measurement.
{"formula": "ZrIn3", "space_group": "Pm-3m", "property": "electric field gradients and quadrupole couplings", "method": {"name": "r²SCAN", "program": "dft", "known_error": "In our tests on 74 crystals, 83 quadrupole couplings of various elements lay typically 10% from the measured ones, and within 25% four times in five, though small ones can be far off."}, "notes": ["The gradients are for atoms at rest. Vzz is the tensor's principal value of largest size. A coupling is the size of eQVzz/h, for the isotope's tabulated quadrupole moment Q (Stone, IAEA, INDC(NDS)-0833, 2021).", "Spin–orbit coupling is left out, which can move the gradients at and beside In. In our tests it moved some heavy elements' by next to nothing, and Bi's in Bi₂Se₃ by over half."], "caution": "The crystal's structure or ground state is in some doubt; see the notes after the results.", "values": {"sites": {"Zr": {"Vzz_1e21_V_per_m2": 0.0}, "In": {"Vzz_1e21_V_per_m2": 11.8, "asymmetry": 0.0, "Vzz_axis": "along ⟨100⟩", "isotope": "115In", "quadrupole_coupling_size_MHz": 220, "highest_NQR_line_MHz": 36.7}}}, "structure": {"cell": {"a": 4.475}, "sites": [["Zr", "1a", 0, 0, 0], ["In", "3c", 0, 0.5, 0.5]], "relaxed_in": "r²SCAN", "starting_structure": "a calculated one from the Alexandria database"}, "ground_state": {"method": "r²SCAN", "program": "dft", "energy_above_hull_meV_per_atom": 56, "magnetic_order": "none"}, "notes_on_the_results": {"notes": ["Among the atoms of In, Vzz lies along 3 different directions.", "By Löwdin's projections, In's p orbital along the axis of Vzz holds 0.58 electrons, and the two across it 0.75 each on average. These counts move charge from anions to cations, so they compare only between sites with like neighbours, and to about 0.03 electron. In our tests an imbalance of under 0.2 electron followed the gradient poorly.", "The remaining notes are on the crystal's structure and ground state.", "The crystal lies 56 meV per atom above another structure of this formula, one from the Materials Project in space group I4/mmm."]}, "run_times": {"this_property": ["r²SCAN single point with electric field gradients, 2 runs (4 atoms): 15 s (4,394 k-points) and 24 s (11,664 k-points) on 4 vCPUs (Intel Xeon).", "r²SCAN single point (4 atoms, 2,916 k-points): 15 s on 4 vCPUs (Intel Xeon).", "Together these used 3.6 vCPU-minutes."]}}